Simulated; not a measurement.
{"formula": "SrPd2Ag2Al", "space_group": "Cmmm", "property": "optical response and colour of a metal", "method": {"name": "r²SCAN", "program": "dft", "known_error": "In our tests on 21 metals, its reflectance near 633 nm missed the measured one by 4 percentage points in the median, but by 19 to 28 in copper, TiN and AuAl₂, and in an earlier test by 38 in VN."}, "notes": ["The spectrum is that of independent particles, without local fields or spin–orbit coupling. The free electrons' damping isn't calculated, but taken as 0.1 eV. The transitions between bands are smeared by 0.1 eV, and their lifetimes, which would smooth peaks and dips, are left out.", "A reflectance is a flat surface's at normal incidence, and the colour is that of its mirror reflection in daylight. They and ε are means over polarisations. The film is free-standing and has that mean ε, and the sunlight is AM1.5G. The sphere is far smaller than the wavelength, and a value for a range is a mean over photon energy. The dip is the lowest clear local minimum from 390 to 750 nm, and its place is only rough.", "r²SCAN puts the filled d bands of Ag too high, so any transitions from them begin too low, in a true metal by some tenths of an eV.", "The lowest plasmon is taken as the first energy at which ε₁ rises through zero with an ε₂ under 2, or under 5 if that zero is sharp."], "structure": {"cell": {"a": 5.744, "b": 9.009, "c": 4.509}, "sites": [["Sr", "2a", 0, 0, 0], ["Pd", "4f", 0.25, 0.25, 0.5], ["Ag", "4i", 0, 0.3413, 0], ["Al", "2c", 0.5, 0, 0.5]], "relaxed_in": "r²SCAN", "starting_structure": "a calculated one from the Open Quantum Materials Database"}, "values": {"unscreened_plasma_energy_of_free_electrons_eV": 5.66, "least_unscreened_plasma_energy_over_polarisations_eV": 4.55, "polarisation_of_plasmon_and_onset": "along c", "lowest_plasmon_eV": null, "interband_onset_eV": null, "reflectance_percent": {"450 nm": 56, "550 nm": 62, "633 nm": 66, "650 nm": 64}, "permittivity_at_633_nm": {"ε1": -9.0, "ε2": 16}, "dip_in_reflectance": {"wavelength_nm": 490, "reflectance_percent": 52}, "interband_ε2": {"0.5 eV": 57, "0.75 eV": 24, "1 eV": 18, "1.25 eV": 16, "1.5 eV": 12, "2 eV": 15, "3 eV": 6.8, "5 eV": 3.6}, "plasmonic_quality_−ε1/ε2_at_633_nm": 0.56, "colour_CIELAB": {"L*": 83, "a*": 4, "b*": 7, "C*": 8}, "sunlight_absorbed_by_an_opaque_piece_percent": 33, "daylight_through_a_10_nm_film_percent": 36, "width_of_hyperbolic_range_eV": 0.0, "absorption_of_a_small_sphere_in_water_um2_per_um3": {"400 to 700 nm": 27, "700 to 1350 nm": 5.7}, "mean_interband_ε2_from_800_to_2500_nm": 22}, "ground_state": {"method": "r²SCAN", "program": "dft", "energy_above_hull_meV_per_atom": 84, "magnetic_order": "none"}, "notes_on_the_results": {"notes": ["The free electrons' plasma energy is 5.66 eV (4.5 along a, 5.9 along b and 6.3 along c). The plasmon is given for light polarised along c, where the crystal conducts best. That polarisation's ε₁ first rises through zero at 6.43 eV, but with an ε₂ of 2.4 that is too damped to count as a plasmon. With such a loss a zero counts only if its width is under a fifth of its energy, and this one's width is 2.68 eV. That polarisation has no plasmon up to 24 eV.", "Up to 8 eV, the mean ε₂ of the transitions between bands has a local peak of 17 at 1.9 eV. For light polarised along c, the ε₂ of the transitions between bands is already over 1 at 0.3 eV, the lowest energy that is looked at, so no onset is given.", "At 633 nm, by axis, ε is −4.9 + 26i along a, −7.8 + 9.8i along b and −14 + 13i along c. Depending on the polarisation, it reflects 61% along a, 63% along b and 73% along c, a contrast of 12 points.", "Between 0.5 and 5 eV, a small sphere of it in water absorbs with its most prominent peak at 4.40 eV, where its cross-section for each volume is 92 μm² per μm³ and ε is −1.7 + 3.9i for the polarisation that absorbs most. The sphere's plasmon needs ε₁ near −3.5 and a small ε₂.", "From 5.18 eV to 8 eV, the highest that is looked at, ε₁ is negative for one polarisation and positive for another, and that is the widest of several such stretches. But to count as hyperbolic it has to be larger in size than ε₂ in both, and no such range is 0.05 eV wide. Within that stretch it comes nearest at 7.32 eV, where ε is 0.81 + 3.2i along a, −0.79 + 3.2i along b and 0.51 + 3.0i along c."]}, "run_times": {"this_property": ["r²SCAN single point with independent-particle optics (6 atoms, 512 k-points, 95 bands, k·p interpolation between the k-points): 93 s on 4 vCPUs (Intel Xeon)."]}}